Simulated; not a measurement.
{"formula": "Ag2Te2O7", "space_group": "Imma", "property": "relaxed structure and formation energy", "method": {"name": "r²SCAN", "program": "our DFT code", "known_error": "On oxides and halides in our tests, it missed measured formation enthalpies by 0.07 eV per atom and volumes by 1% on average. Its competing phases and elements may have used one too. Put on one zero, their energies agreed within 0.13 meV per atom in nine of ten, but about one magnetic run in fifty ended in another state."}, "notes": ["The hull is built from a list of measured and predicted phases of these elements, in the same method. Most of those were relaxed by a learned potential and then loosely by DFT, which in a few left the potential's cell as it was.", "In our tests the cohesive energies of 22 transition metals missed by 0.4 eV per atom on average, and a compound carries its elements' errors in proportion.", "A label such as Ag1 counts that element's sites, in the structure's order.", "The formation energy is relative to fcc Ag, trigonal Te and O₂ molecules.", "r²SCAN puts Cu's and Ag's filled d levels too high, so such a compound's gap is typically 0.8 to 1.5 eV too narrow, and can close."], "caution": "Some of these results are doubtful; see the notes after them.", "structure": {"cell": {"a": 7.299, "b": 10.229, "c": 7.578}, "sites": [["Ag", "4a", 0, 0, 0], ["Ag", "4c", 0.25, 0.25, 0.25], ["Te", "4b", 0, 0, 0.5], ["Te", "4d", 0.25, 0.25, 0.75], ["O", "4e", 0, 0.25, 0.8394], ["O", "8h", 0, 0.0837, 0.2826], ["O", "16j", 0.2023, 0.1205, 0.5731]], "relaxed_in": "r²SCAN", "before_relaxation": {"source": "a calculated one from the Materials Project", "space_group": "Imma", "cell": {"a": 7.287, "b": 10.221, "c": 7.558}, "sites": [["Ag", "4a", 0, 0, 0], ["Ag", "4c", 0.25, 0.25, 0.25], ["Te", "4b", 0, 0, 0.5], ["Te", "4d", 0.25, 0.25, 0.75], ["O", "4e", 0, 0.25, 0.8393], ["O", "8h", 0, 0.0836, 0.2815], ["O", "16j", 0.202, 0.1205, 0.5728]]}}, "values": {"formation_energy_eV_per_atom": -0.772, "energy_above_hull_meV_per_atom": 0, "cohesive_energy_eV_per_atom": 3.51, "band_gap_eV": 0.0, "states_at_fermi_level_per_eV_per_atom": 0.09, "unenhanced_sommerfeld_coefficient_mJ_per_K2_per_mol_of_atoms": 0.22, "density_g_per_cm3": 6.84, "volume_Å3_per_atom": 12.86, "magnetic_order": "none", "formation_energy_with_spin_orbit_eV_per_atom": -0.757, "band_gap_with_spin_orbit_eV": 0.0, "states_at_fermi_level_with_spin_orbit_per_eV_per_atom": null, "dimensions_of_bonding": 3, "is_polar": false, "nearest_neighbours_Å": {"Te–O": 1.86, "Ag–O": 2.31}, "neighbours": {"Ag1": "8 O (2 at 2.31, 4 at 2.56 and 2 at 2.83 Å) [AgO₈ hexagonal bipyramid]", "Ag2": "8 O (4 at 2.51 and 4 at 2.81 Å)", "Te1": "6 O (2 at 1.86 and 4 at 2.00 Å) [TeO₆ octahedron, angles 85 to 95°]", "Te2": "6 O (4 at 1.92 and 2 at 1.95 Å) [TeO₆ octahedron, angles 86 to 94°]", "O1 and O3": "2 Te at 1.92 to 2.00 Å (139° apart) and 2 Ag at 2.56 to 2.83 Å", "O2": "1 Te at 1.86 Å and 3 Ag (1 at 2.31 and 2 at 2.51 Å)"}, "shortest_distances_of_other_pairs_Å": {"Ag–Ag": 3.65}, "lowest_mixture_of_other_formulas": [{"formula": "Ag2TeO4", "space_group": "C2/c", "share_of_atoms": 0.636, "formation_energy_eV_per_atom": -0.679, "structure_is_from": "the Materials Project"}, {"formula": "TeO3", "space_group": "R-3c", "share_of_atoms": 0.364, "formation_energy_eV_per_atom": -0.932, "structure_is_from": "the Materials Project"}], "energy_above_that_mixture_meV_per_atom": -1}, "notes_on_the_results": {"notes": ["A learned potential took the relaxation's first steps, and DFT finished it. Its relaxation looked for no distortion of lower symmetry, except any that an order of spins or orbitals brings. A separate calculation of its harmonic phonons, in the same method, gave an imaginary mode. That may mean that the crystal would distort at 0 K, but in a metal or a magnet it can also be only an error of that calculation. These values are for the structure as given.", "The values with spin–orbit coupling rest on a further run, with no atom moved. All the others leave it out. In our tests on six compounds, our DFT code and VASP differed by 0.01 eV per atom on average in the coupling's effect on the formation energy. The states vary steeply with energy near the Fermi level, so their average can be far from the density at that level itself.", "The states at the Fermi level are averaged over about 0.1 eV. Its bands overlap so little that this average may be what gives it most of them, so they and the Sommerfeld coefficient are only rough.", "Through its 8 O, Ag1 shares edges with 4 Ag and 6 Te, and corners with 2 Ag and 2 Te. Through its 8 O, Ag2 shares edges with 6 Ag and 6 Te. Through its 6 O, Te1 shares edges with 6 Ag, and corners with 2 Ag and 4 Te (Te–O–Te 139°). Through its 6 O, Te2 shares edges with 6 Ag, and corners with 6 Te (Te–O–Te 139°).", "Learned potentials relaxed some other structures of this formula and put them higher, and DFT didn't calculate them. The nearest is in space group P-1, and is estimated to lie about 155 meV per atom higher.", "The relaxed crystal is itself among the listed phases, one from the Materials Project, and the Materials Project or the COD lists a sample in its space group.", "No lower state came from starting with parallel or opposed spins.", "It has no gap, as the valence and conduction bands overlap, by at least 0.03 eV.", "With spin–orbit coupling it has no gap, as the valence and conduction bands overlap by at least 0.03 eV. Without it there is none, as they overlap by at least 0.03 eV. The two overlaps come from different k-points, so a change in them needn't all be the coupling's."]}, "run_times": {"relaxation_and_ground_state": ["The learned potential PET-MAD, first guess at the structure, which DFT may not use (22 atoms): 16 s on 4 vCPUs (AMD EPYC).", "Our DFT code, r²SCAN single point, 6 runs (22 atoms): from 7 s (4×4×4 k-mesh, light settings) to 15 s (4×4×4 k-mesh, spin-polarised, light settings) on 4 vCPUs, summing to 71 s.", "Our DFT code, r²SCAN single point, 5 runs: from 6 s (22 atoms, 4×4×4 k-mesh, spin-polarised, light settings) to 15 s (44 atoms, 36 k-points, spin-polarised, light settings) on 16 vCPUs (AMD EPYC), summing to 58 s.", "Our DFT code, r²SCAN relaxation (22 atoms, 5×5×5 k-mesh, 7 steps): 9 s on 16 vCPUs (AMD EPYC).", "Our DFT code, r²SCAN single point with band energies, 3 runs (22 atoms, 192 k-points): from 8 s (bands at 27 k-points) to 40 s (bands at 435 k-points) on 16 vCPUs (AMD EPYC), summing to 77 s.", "Our DFT code, r²SCAN single point with density of states (22 atoms, 4×4×4 k-mesh, 8×8×8 k-mesh for the density of states): 16 s on 16 vCPUs (Intel Xeon).", "Our DFT code, r²SCAN+SOC single point with density of states (22 atoms, 4×4×4 k-mesh, 8×8×8 k-mesh for the density of states): 2.7 min on 16 vCPUs (AMD EPYC).", "Our DFT code, r²SCAN+SOC single point with band energies (22 atoms, 4×4×4 k-mesh, bands at 12 k-points): 24 s on 16 vCPUs (AMD EPYC).", "Together these used 98 vCPU-minutes."]}}